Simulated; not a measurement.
{"formula": "Sc2AlGe2", "space_group": "Immm", "property": "relaxed structure and formation energy", "method": {"name": "r²SCAN", "program": "dft", "known_error": "On alloys and other crystals with few anions or none in our tests, it missed measured formation enthalpies by 0.05 eV per atom and volumes by 1.5% on average. Its competing phases and elements may have used any of our builds. Put on one zero, their energies agreed within 0.13 meV per atom in nine of ten, but about one magnetic run in fifty ended in another state."}, "notes": ["A learned potential took the relaxation's first steps, and DFT finished it. No distortion of lower symmetry was looked for, except any that an order of spins or orbitals brings, so the crystal may be unstable against one.", "The hull is built from a list of measured and predicted phases of these elements, in the same method. Most of those were relaxed by a learned potential and then loosely by DFT, which in a few left the potential's cell as it was.", "In our tests the cohesive energies of 22 transition metals missed by 0.4 eV per atom on average, and a compound carries its elements' errors in proportion.", "The states at the Fermi level are averaged over about 0.1 eV.", "The formation energy is relative to hcp Sc (ferromagnetic in r²SCAN, unlike the real metal; the moments lower that metal by about 40 meV per Sc atom), fcc Al and diamond Ge."], "caution": "Some of these results are doubtful; see the notes after them.", "structure": {"cell": {"a": 3.941, "b": 5.793, "c": 8.087}, "sites": [["Sc", "4i", 0, 0, 0.2894], ["Al", "2b", 0, 0.5, 0.5], ["Ge", "4g", 0, 0.2841, 0]], "relaxed_in": "r²SCAN", "before_relaxation": {"source": "a calculated one from the Alexandria database", "space_group": "Immm", "cell": {"a": 3.916, "b": 5.961, "c": 8.062}, "sites": [["Sc", "4i", 0, 0, 0.2883], ["Al", "2b", 0, 0.5, 0.5], ["Ge", "4g", 0, 0.2849, 0]]}}, "values": {"formation_energy_eV_per_atom": -0.717, "energy_above_hull_meV_per_atom": 24, "cohesive_energy_eV_per_atom": 4.6, "band_gap_eV": 0.0, "states_at_fermi_level_per_eV_per_atom": 0.47, "unenhanced_sommerfeld_coefficient_mJ_per_K2_per_mol_of_atoms": 1.12, "density_g_per_cm3": 4.72, "volume_Å3_per_atom": 18.46, "magnetic_order": "none", "dimensions_of_bonding": 3, "is_polar": false, "nearest_neighbours_Å": {"Ge–Ge": 2.5, "Al–Ge": 2.57, "Sc–Ge": 2.86}, "neighbours": {"Sc": "6 Ge (2 at 2.86 and 4 at 2.89 Å), 4 Al (2 at 3.06 and 2 at 3.36 Å) and 5 Sc (1 at 3.41 and 4 at 3.56 Å)", "Al": "4 Ge at 2.57 Å and 8 Sc (4 at 3.06 and 4 at 3.36 Å)", "Ge": "1 Ge at 2.50 Å, 2 Al at 2.57 Å and 6 Sc (2 at 2.86 and 4 at 2.89 Å)"}, "shortest_distances_of_other_pairs_Å": {"Al–Al": 3.94}, "lowest_mixture_of_other_formulas": [{"formula": "ScAlGe", "space_group": "Cmcm", "share_of_atoms": 0.6, "formation_energy_eV_per_atom": -0.639, "structure_is_from": "the Materials Project"}, {"formula": "ScGe", "space_group": "Cmcm", "share_of_atoms": 0.4, "formation_energy_eV_per_atom": -0.895, "structure_is_from": "the Materials Project"}], "energy_above_that_mixture_meV_per_atom": 24}, "notes_on_the_results": {"notes": ["Another structure of this formula, one built by analogy with a form of Sc₂AlSi₂, in space group P4/mbm, lies 12 meV per atom below the crystal. That structure has a formation energy of −0.729 eV per atom and 18.2 Å³ per atom, and is listed with 10 atoms in its primitive cell. On its own mesh of k-points, that structure's gap is zero in r²SCAN.", "No lower state came from starting with parallel or opposed spins."]}, "run_times": {"relaxation_and_ground_state": ["The learned potential PET-MAD, first guess at the structure, which DFT may not use (5 atoms): 11 s on 4 vCPUs (Intel Xeon).", "r²SCAN single point, 9 runs: from 8 s (5 atoms, 360 k-points, light settings) to 25 s (10 atoms, 180 k-points, spin-polarised, light settings) on 4 vCPUs (Intel Xeon), summing to 2.5 min.", "r²SCAN single point, 2 runs (10 atoms, 180 k-points, spin-polarised, light settings): 5 to 12 s each on 16 vCPUs.", "r²SCAN relaxation (5 atoms, 576 k-points, 6 steps): 27 s on 4 vCPUs (Intel Xeon).", "r²SCAN single point with band energies (5 atoms, 576 k-points, bands at 356 k-points): 22 s on 4 vCPUs (Intel Xeon).", "Together these used 19 vCPU-minutes."]}}